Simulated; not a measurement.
{"formula": "Sc2Pd3", "space_group": "Cmcm", "property": "plasma frequency and Fermi velocity", "method": {"name": "r²SCAN", "program": "The DFT code and BoltzTraP2 26.3.1", "known_error": "In our tests on 28 metals, its plasma frequencies missed the measured ones by 13% in the median and were mostly too high, most of all in the magnets Fe and FeSn, at 1.7 and 2.6 times the measured."}, "notes": ["BoltzTraP2 interpolated the bands from 523 irreducible k-points. The sums over the Fermi surface are at 300 K, without spin–orbit coupling. The plasma frequency is Drude's, unscreened. All electrons are taken to have one mean free path λ, which isn't calculated. Correlations that make electrons heavier are left out."], "structure": {"cell": {"a": 15.012, "b": 4.8, "c": 4.752}, "sites": [["Sc", "8g", 0.1086, 0.2352, 0.25], ["Pd", "4c", 0, 0.7325, 0.25], ["Pd", "8g", 0.1972, 0.7169, 0.25]], "relaxed_in": "r²SCAN", "starting_structure": "a calculated one from the Alexandria database"}, "values": {"plasma_frequency_eV": 4.41, "rms_fermi_velocity_1e5_m_per_s": 4.93, "resistivity_times_mean_free_path_1e-16_ohm_m2": 13.4, "lowest_plasma_frequency_eV": 4.09, "highest_plasma_frequency_eV": 4.61, "resistivity_times_mean_free_path_along_best_axis_1e-16_ohm_m2": 12.8, "resistivity_times_mean_free_path_along_worst_axis_1e-16_ohm_m2": 14.1}, "ground_state": {"method": "r²SCAN", "program": "dft", "energy_above_hull_meV_per_atom": 32, "magnetic_order": "none"}, "notes_on_the_results": {"notes": ["The plasma frequency is 4.61 eV along c, 4.51 along b and 4.09 along a, with a root mean square of 4.41. On their own k-mesh, these sums have 0.52 states per eV and atom at the Fermi level.", "The resistivity times λ is 12.8 × 10⁻¹⁶ Ω m² along c, 13.2 along b and 14.1 along a, with a harmonic mean of 13.4."]}, "run_times": {"this_property": ["r²SCAN single point with band energies, 5 runs (10 atoms, 280 k-points): from 11 s (bands at 84 k-points) to 20 s (bands at 320 k-points) on 16 vCPUs (AMD EPYC), summing to 78 s.", "BoltzTraP2, band interpolation and Boltzmann transport, 3 runs (10 atoms, 6 bands): from 4 s (84 irreducible k-points) to 6 s (523 irreducible k-points) on 4 vCPUs (Intel Xeon), summing to 14 s.", "Together these used 22 vCPU-minutes."]}}